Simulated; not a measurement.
{"title": "On bare α-MoO₃(010), WOF₄ hands one F to one Mo atom, while the rest of it bonds to an O atom", "sort": "barrier of a ligand's transfer to an oxide", "process": "A model of a step in thermal atomic layer etching. Materials and reagents are varied systematically, so this pair needn't be a known or workable etch.", "equation": "O* + WOF₄ → O–WOF₃* + F*", "notation": "A star marks what is bound to the surface. Each gas is the one written molecule, though some would condense or form dimers, as those of Al and Ga do strongly.", "surface": "bare α-MoO₃(010). The reacting atom is one of the top Mo atoms, chosen for its low coordination. It starts with 6 O as neighbours. Only paths that hand the ligand to that atom were searched.", "series": [{"series": "On oxides, WOF₄ hands one F to a metal atom, while the rest of it bonds to an O atom", "what_changes": "the surface", "here": "bare α-MoO₃(010)"}, {"series": "On bare α-MoO₃(010), a reagent hands one F to one Mo atom, while the rest of it bonds to an O atom", "what_changes": "the reagent", "here": "WOF₄"}], "method": {"slab": "The slab was cut from the bulk crystal, with one double layer of octahedra, of which the lower Mo and two in three of their O are held. For this record DFT relaxed all but the 27 held atoms of the slab's 72 (Mo₁₈O₅₄), in a periodic cell of 11.04 by 11.71 Å at 90° (1.29 nm²) that is 22.5 Å high.", "dft": "Plane-wave PAW DFT, with a cutoff of 570 eV (around which the plane waves fade out), the Γ point alone, Gaussian smearing of 0.02 eV and a dipole correction. Each gas is one molecule in a box, at the same cutoff. Structures were converged on r²SCAN+rVV10's own forces, to 0.03 eV/Å unless a doubt says otherwise, by our optimiser, in which a learned potential only chooses the next point. Each energy is then a single point with a search for lower electronic states, magnetic ones included. The values in HSE06-D3(BJ), rev-vdW-DF2, RPBE and ωB97M-V are such single points on r²SCAN+rVV10's structures, and not those methods' own minima or saddles. RPBE has no dispersion term, so can put a state that dispersion binds, as it does a large adsorbed molecule, far too high.", "search": "Paths were searched with the potential PET-MAD (PET-MAD-S 1.6, learned from r²SCAN without spin), with D3(BJ) added. From 32 choices of reacting atoms it relaxed 224 poses with the bonds half made, tried to climb from 34 of them to saddles, and drove the bonds from 52 other starts, and found 13 paths, repeats included. The choices were of these sorts: W goes to a terminal O of the same Mo atom; W goes to a bridging O of the same Mo atom; W goes to a terminal O that isn't bonded to that Mo atom; W goes to a bridging O that isn't bonded to that Mo atom. 2 of the lowest paths were then tried in DFT. The record gives one that runs downhill from the gas if there is one, and otherwise the lowest, preferring those without side reactions. Each saddle has a negative curvature in DFT, and was followed down on both sides. A lower path, or another reaction altogether, may exist. Any barrier between the gas and the path's start wasn't searched for in DFT.", "zero_point_terms": "They are harmonic, from the vibrations of 13 atoms at and around the reacting bonds, with all the others held.", "warnings": "The optimiser's points go through the program's interface for dynamics, which can warn of a trajectory's energy whenever the search jumps to an unrelated structure. A real change of electronic state at a given structure shows against its single point, and is then listed as a doubt."}, "known_errors": ["This sort of step hasn't been checked against measurements on surfaces.", "A search with twice the effort and another seed led DFT to a highest saddle or a product over 0.1 eV lower in 8 of 28 repeated cases (by up to 1.19 eV), and to another sort of outcome in 3. On bare oxides alone, it found a lower one in 4 of 7. A finer k-mesh changed 14 cases' energies by 0.003 eV on average (0.4% of their mean size), and by at most 0.01.", "Molecules and crystals passed our check of the changes between like cases, against measured or tabulated enthalpies, which include the vibrations that these energies lack. r²SCAN+rVV10's mean errors, with their shares of the enthalpies' mean size, were 0.17 eV (5%) for 19 sublimations of halides, 0.10 eV (9%) for 13 gaseous dimers and adducts, 0.31 eV (33%) for 9 gas reactions that each exchange two to four F for Cl (half of it from InF₃ alone) and 0.33 eV (35%) for 4 reactions that form gaseous acetylacetonates. In the first two groups its values mostly lie above the enthalpies. On r²SCAN+rVV10's structures the four shares were 4, 8, 50 and 52% in HSE06-D3(BJ); 11, 10, 39 and 46% in rev-vdW-DF2; 43, 42, 41 and 53% in RPBE; 4, 5, 35 and 24% in ωB97M-V.", "Energies are electronic ones, extrapolated to no smearing, with no zero-point, thermal or entropy terms and no spin–orbit coupling. They hold for this slab and coverage, and the slab's size wasn't varied for this case.", "Products in which the halogen has also taken the site of one of the surface's O weren't sought, so the series leave out the few that turned up. "], "doubts": ["The face's indices are those of the setting Pbnm. The slab is one sheet, which is too thin for a step that removes Mo.", "Some of these results are doubtful; see the notes after them."], "reacting_bonds": {"site_and_mechanism": "W goes to a terminal O of the same Mo atom", "bonds_to_form": ["F76–Mo55", "W73–O64"], "bonds_to_break": ["W73–F76"], "bonds_free_to_break_or_stay": ["O64–Mo55"]}, "outcome": "One saddle was found on the path.", "values": [{"quantity": "barrier", "definition": "The energy of the saddle less that of the path's start.", "eV": {"r²SCAN+rVV10": 1.05, "HSE06-D3(BJ)": 1.25, "rev-vdW-DF2": 1.11, "RPBE": 1.53, "ωB97M-V": 1.25}, "agreement": "The slab's 4 methods with dispersion span 0.20 eV, or 19% of r²SCAN+rVV10's value.", "zero_point_term_to_add_eV": {"r²SCAN+rVV10": 0.01}}, {"quantity": "saddle's energy from the gas", "definition": "The energy of the saddle less that of the reactants apart. It's negative where the saddle lies below the gas's level.", "eV": {"r²SCAN+rVV10": 0.37, "HSE06-D3(BJ)": 0.62, "rev-vdW-DF2": 0.66, "RPBE": 1.75, "ωB97M-V": 0.6}, "agreement": "The slab's 4 methods with dispersion agree on the sign, and span 0.29 eV, or 78% of r²SCAN+rVV10's value. RPBE, without dispersion, has the same sign as r²SCAN+rVV10.", "zero_point_term_to_add_eV": {"r²SCAN+rVV10": 0.03}}, {"quantity": "reverse barrier", "definition": "The energy of the saddle less that of the path's end.", "eV": {"r²SCAN+rVV10": 0.25, "HSE06-D3(BJ)": 0.18, "rev-vdW-DF2": 0.23, "RPBE": 0.12, "ωB97M-V": 0.2}, "agreement": "The slab's 4 methods with dispersion span 0.07 eV, or 28% of r²SCAN+rVV10's value.", "zero_point_term_to_add_eV": {"r²SCAN+rVV10": -0.01}}, {"quantity": "largest rise", "definition": "Each method's own largest rise from one state to a later one, between the reactants and the products, among the states that it calculated. In r²SCAN+rVV10 it's from the path's start to the saddle.", "eV": {"r²SCAN+rVV10": 1.05, "HSE06-D3(BJ)": 1.25, "rev-vdW-DF2": 1.11, "RPBE": 1.75, "ωB97M-V": 1.25}, "agreement": "The slab's 4 methods with dispersion span 0.20 eV, or 19% of r²SCAN+rVV10's value.", "zero_point_term_to_add_eV": {"r²SCAN+rVV10": 0.01}}, {"quantity": "adsorption energy", "definition": "The energy of the path's start less that of the reactants apart. It's negative where the gas binds. That state is a chemically bound adduct, with W73–O64 formed. Only places near the reacting sites were searched.", "eV": {"r²SCAN+rVV10": -0.68, "HSE06-D3(BJ)": -0.63, "rev-vdW-DF2": -0.46, "RPBE": 0.22, "ωB97M-V": -0.64}, "agreement": "The slab's 4 methods with dispersion agree on the sign, and span 0.22 eV, or 32% of r²SCAN+rVV10's value. RPBE, without dispersion, has the opposite sign to r²SCAN+rVV10.", "zero_point_term_to_add_eV": {"r²SCAN+rVV10": 0.03}}, {"quantity": "reaction energy", "definition": "The energy of the path's end less that of the reactants apart. It's negative where the step releases energy. The product is the minimum in which this path ends, and may not be the lowest.", "eV": {"r²SCAN+rVV10": 0.12, "HSE06-D3(BJ)": 0.45, "rev-vdW-DF2": 0.43, "RPBE": 1.63, "ωB97M-V": 0.41}, "agreement": "The slab's 4 methods with dispersion agree on the sign, and span 0.33 eV, at least twice the size of r²SCAN+rVV10's value. RPBE, without dispersion, has the same sign as r²SCAN+rVV10.", "zero_point_term_to_add_eV": {"r²SCAN+rVV10": 0.04}}, {"quantity": "reaction energy to the lowest product found", "definition": "The same equation's energy, to the lowest product of a separate search over sites and conformers, which a learned potential proposed and DFT relaxed. No path to that product was calculated. This case's series take this value. Its route or site: W goes to a terminal O of the same Mo atom. In it Mo55 is bonded to O46, O64, F75, O37, O48, O43 and O28; O64 is bonded to Mo55 and W73; W73 is bonded to O74, F78, F76, F77, O64 and O70; F75 is bonded to Mo55.", "eV": {"r²SCAN+rVV10": -0.06, "HSE06-D3(BJ)": 0.21, "rev-vdW-DF2": 0.23, "RPBE": 1.37, "ωB97M-V": 0.23}, "agreement": "The slab's 4 methods with dispersion disagree on the sign, and span 0.29 eV. RPBE, without dispersion, has the opposite sign to r²SCAN+rVV10."}], "rate_constants": {"about": "log₁₀ of rates in s⁻¹ over one saddle at one site, by harmonic transition-state theory. Each takes its method's energies, and r²SCAN+rVV10's quantum vibrations of the atoms that the zero-point terms cover, with those under 50 cm⁻¹ raised to that. The spread is that of the methods with dispersion. It isn't the whole error, since tunnelling, other paths, anharmonic motion and the other atoms' entropy are left out. None is given where a barrier is too low for the theory, or from a molecule that the method binds by under 3kT. They haven't been checked against measurements, and aren't rates of growth or etching.", "tables": [{"of": "From the gas over the saddle. It's for a free site and an ideal gas at 1 Torr, and holds while adsorbed molecules mostly desorb again. None is given where they would mostly fill the site.", "rates": [{"celsius": 150, "log10_per_second": {"r²SCAN+rVV10": -5.4, "HSE06-D3(BJ)": -8.4, "rev-vdW-DF2": -8.8, "RPBE": -21.8, "ωB97M-V": -8.2}, "spread_in_decades": 3.4}, {"celsius": 250, "log10_per_second": {"r²SCAN+rVV10": -4.4, "HSE06-D3(BJ)": -6.8, "rev-vdW-DF2": -7.1, "RPBE": -17.6, "ωB97M-V": -6.6}, "spread_in_decades": 2.7}, {"celsius": 350, "log10_per_second": {"r²SCAN+rVV10": -3.7, "HSE06-D3(BJ)": -5.7, "rev-vdW-DF2": -6.0, "RPBE": -14.8, "ωB97M-V": -5.5}, "spread_in_decades": 2.3}]}, {"of": "From the path's start over the saddle. The molecule can desorb instead, so this doesn't rank gases by how readily they react.", "rates": [{"celsius": 150, "log10_per_second": {"r²SCAN+rVV10": -0.5, "HSE06-D3(BJ)": -2.9, "rev-vdW-DF2": -1.3, "RPBE": null, "ωB97M-V": -2.9}, "spread_in_decades": 2.4}, {"celsius": 250, "log10_per_second": {"r²SCAN+rVV10": 1.9, "HSE06-D3(BJ)": -0.1, "rev-vdW-DF2": 1.3, "RPBE": null, "ωB97M-V": 0.0}, "spread_in_decades": 2.0}, {"celsius": 350, "log10_per_second": {"r²SCAN+rVV10": 3.5, "HSE06-D3(BJ)": 1.9, "rev-vdW-DF2": 3.0, "RPBE": null, "ωB97M-V": 1.9}, "spread_in_decades": 1.6}]}, {"of": "Backwards from the path's end over the saddle.", "rates": [{"celsius": 150, "log10_per_second": {"r²SCAN+rVV10": 9.7, "HSE06-D3(BJ)": 10.6, "rev-vdW-DF2": 10.0, "RPBE": 11.3, "ωB97M-V": 10.4}, "spread_in_decades": 0.9}, {"celsius": 250, "log10_per_second": {"r²SCAN+rVV10": 10.3, "HSE06-D3(BJ)": 11.0, "rev-vdW-DF2": 10.5, "RPBE": 11.5, "ωB97M-V": 10.8}, "spread_in_decades": 0.7}, {"celsius": 350, "log10_per_second": {"r²SCAN+rVV10": 10.7, "HSE06-D3(BJ)": 11.3, "rev-vdW-DF2": 10.8, "RPBE": 11.7, "ωB97M-V": 11.1}, "spread_in_decades": 0.6}]}]}, "notes": ["The bond W73–O64 is already made at the path's start, so the reagent is chemically bound there, and any barrier to that bond's forming is unknown.", "HSE06-D3(BJ)'s values are less sure, since the program warned of the surface before the step, the path's start, the saddle and the path's end (dispersion reference change).", "D3's coefficients for Mo switch near these structures, by a step of about 0.15 eV for each such atom, so HSE06-D3(BJ)'s values, and any that build on them, are less sure."], "states": {"about": "All of these are r²SCAN+rVV10's, unless a key names another method. An atom's number is its place in the cell, and a bonded neighbour is any atom within about 1.3 times the sum of the covalent radii, which at a saddle can be a mere contact. Energies count from the surface before the step, with any arriving gas far away. An imaginary wavenumber is from DFT's curvature along a direction that the optimiser's model gave, so its size is a lower limit. A slab's gap and edges are those of the whole thin slab at its k-points, surface states and underside included, so they aren't the material's own. Where a molecule has no bound empty level, its LUMO is a state of its box. The dipole is the whole cell's, and is positive where its positive end is on top.", "in_order": [{"state": "the surface before the step", "is": "a minimum", "lengths_Å": {"O64–Mo55": 1.67}, "bonded_neighbours_Å": {"Mo55": "O64 1.67, O46 1.75, O37 1.93, O43 1.94, O48 2.18, O28 2.40", "O64": "Mo55 1.67"}, "bader_charges_e": {"Mo55": 2.8, "O64": -0.71}, "gap_eV": {"r²SCAN+rVV10": 2.68, "HSE06-D3(BJ)": 3.66}, "band_edges_from_the_vacuum_eV": {"r²SCAN+rVV10": {"highest_filled": -9.24, "lowest_empty": -6.57}, "HSE06-D3(BJ)": {"highest_filled": -9.99, "lowest_empty": -6.33}}, "dipole_e_Å": 0.03}, {"state": "the arriving gas", "is": "a molecule of WOF₄", "lengths_Å": {"W73–F76": 1.85}, "bonded_neighbours_Å": {"W73": "O74 1.68, F78 1.85, F75 1.85, F77 1.85, F76 1.85", "F76": "W73 1.85"}, "bader_charges_e": {"W73": 3.23, "F76": -0.61}, "homo_lumo_gap_eV": {"r²SCAN+rVV10": 5.48, "HSE06-D3(BJ)": 6.8}}, {"state": "the path's start", "is": "a minimum", "energy_eV": -0.68, "lengths_Å": {"F76–Mo55": 3.46, "W73–O64": 2.4, "W73–F76": 1.87, "O64–Mo55": 1.7}, "bonded_neighbours_Å": {"Mo55": "O64 1.70, O46 1.74, O43 1.92, O37 1.92, O48 2.18, O28 2.34", "O64": "Mo55 1.70, W73 2.40", "W73": "O74 1.68, O64 2.40, F77 1.85, F75 1.85, F78 1.87, F76 1.87", "F76": "W73 1.87"}, "bader_charges_e": {"Mo55": 2.84, "O64": -0.83, "W73": 3.25, "F76": -0.64, "sum over the atoms from the gas": -0.04}, "gap_eV": {"r²SCAN+rVV10": 2.67, "HSE06-D3(BJ)": 3.65}, "dipole_e_Å": -0.26}, {"state": "the saddle", "is": "a saddle", "energy_eV": 0.37, "lengths_Å": {"F76–Mo55": 1.99, "W73–O64": 1.96, "W73–F76": 2.55, "O64–Mo55": 1.85}, "angles_deg": {"W73–F76–Mo55": 95, "O64–Mo55–F76": 74, "F76–W73–O64": 60, "Mo55–O64–W73": 125}, "imaginary_wavenumber_per_cm": 78, "bonded_neighbours_Å": {"Mo55": "O46 1.71, O64 1.85, O43 1.90, O37 2.06, O48 2.17, O28 2.35, F76 1.99", "O64": "Mo55 1.85, W73 1.96", "W73": "O74 1.68, O64 1.96, F77 1.83, F78 1.85, F75 1.87, F76 2.55", "F76": "Mo55 1.99, W73 2.55"}, "bader_charges_e": {"Mo55": 2.89, "O64": -1.01, "W73": 3.19, "F76": -0.66, "sum over the atoms from the gas": -0.06}, "gap_eV": {"r²SCAN+rVV10": 2.64, "HSE06-D3(BJ)": 3.63}, "dipole_e_Å": -0.02}, {"state": "the path's end", "is": "a minimum", "energy_eV": 0.12, "lengths_Å": {"F76–Mo55": 1.9, "W73–O64": 1.95, "W73–F76": 3.28, "O64–Mo55": 1.85}, "bonded_neighbours_Å": {"Mo55": "O46 1.72, O64 1.85, O43 1.89, O37 2.10, O48 2.22, O28 2.41, F76 1.90", "O64": "Mo55 1.85, W73 1.95", "W73": "O74 1.68, O64 1.95, O66 2.50, F78 1.84, F77 1.84, F75 1.87", "F76": "Mo55 1.90"}, "bader_charges_e": {"Mo55": 2.9, "O64": -1.02, "W73": 3.2, "F76": -0.61, "sum over the atoms from the gas": -0.01}, "gap_eV": {"r²SCAN+rVV10": 2.63, "HSE06-D3(BJ)": 3.62}, "dipole_e_Å": -0.06, "other_bonds_since_the_reactants": "O66–W73 formed"}]}, "structures": {"about": "Positions in Å of the reacting groups and the atoms that hold them, with the vacuum along +z. The minima and saddles are r²SCAN+rVV10's. The slab is periodic in its plane, so two bonded atoms may be printed a cell apart.", "the path's start": "O28 0.91 0.01 8.21; O37 2.75 -0.02 10.03; O43 -0.92 -0.01 10.03; O46 0.92 1.99 10.42; O48 0.91 -1.90 10.26; Mo55 0.91 0.26 10.53; O64 0.91 -0.03 12.20; O66 0.91 -3.76 12.21; W73 0.80 1.17 14.29; O74 0.72 2.10 15.68; F75 -0.50 -0.11 14.57; F76 -0.44 2.03 13.18; F77 2.06 -0.11 14.72; F78 2.14 2.03 13.31", "the saddle": "O28 0.91 0.01 8.25; O37 2.75 -0.01 9.96; O43 -0.95 -0.07 9.95; O46 1.04 1.94 10.20; O48 0.90 -1.86 10.25; Mo55 0.81 0.29 10.58; O64 1.58 -0.19 12.19; O66 0.99 -3.67 12.22; W73 0.60 -0.45 13.87; O74 -0.26 0.79 14.58; F75 -0.63 -1.46 12.89; F76 -0.40 0.97 12.00; F77 0.53 -1.83 15.07; F78 2.28 -0.11 14.57", "the path's end": "O28 0.90 0.02 8.23; O37 2.75 -0.02 9.98; O43 -0.96 -0.07 9.95; O46 1.11 1.93 10.23; O48 0.89 -1.87 10.09; Mo55 0.78 0.29 10.62; O64 1.50 -0.48 12.14; O66 1.05 -3.43 12.20; W73 0.90 -1.46 13.72; O74 0.69 -0.17 14.77; F75 -0.75 -1.58 12.84; F76 -0.34 1.02 11.98; F77 0.35 -2.86 14.78; F78 2.66 -1.94 13.95"}, "notes_on_the_results": {"doubts": ["The program warned of the lowest product in HSE06-D3(BJ) (dispersion reference change).", "The potential also found a path 0.4 eV lower, after whose saddle the named product didn't form or hold. So there may be an easier way, as to a neighbouring atom."]}, "run_times": ["search for a molecule's low forms with the learned potential OrbMol-v2 (6 atoms): 17 s on 8 vCPUs (AMD EPYC).", "search for the step's paths with the learned potential PET-MAD and D3(BJ) (78 atoms): 11,481 s on 16 vCPUs (AMD EPYC).", "r²SCAN+rVV10 relaxation, with the learned potential PET-MAD choosing the steps, 10 runs (72 to 78 atoms): 46 to 516 s each on 16 vCPUs (AMD EPYC, Intel Xeon).", "r²SCAN+rVV10 single point, with a search for lower electronic states, 13 runs (72 to 78 atoms): 56 to 203 s each on 16 vCPUs (AMD EPYC, Intel Xeon, Intel Xeon 6975P-C, Intel Xeon Platinum 8124M).", "r²SCAN+rVV10 relaxation of a molecule in the DFT code, with the learned potential PET-MAD choosing the steps (6 atoms): 19 s on 8 vCPUs (AMD EPYC).", "r²SCAN+rVV10 single point of a molecule in the DFT code, with a search for lower electronic states (6 atoms): 24 s on 8 vCPUs (AMD EPYC).", "r²SCAN+rVV10 search for saddles and their ends in the DFT code, with the learned potential PET-MAD choosing the steps (78 atoms): 4,100 s on 16 vCPUs (AMD EPYC).", "search for the lowest product with the learned potential PET-MAD and D3(BJ) (78 atoms): 448 s on 16 vCPUs (AMD EPYC).", "rev-vdW-DF2 single point, with a search for lower electronic states, 2 runs (72 to 78 atoms): 43 to 53 s each on 16 vCPUs (AMD EPYC, Intel Xeon).", "RPBE single point, with a search for lower electronic states, 2 runs (72 to 78 atoms): 26 to 37 s each on 16 vCPUs (AMD EPYC, Intel Xeon).", "HSE06-D3(BJ) single point, with a search for lower electronic states (78 atoms): 23 s on one H100.", "ωB97M-V single point, with a search for lower electronic states, 2 runs (72 to 78 atoms): 29 to 37 s each on one H100.", "rev-vdW-DF2 single point of a molecule in the DFT code, with a search for lower electronic states (6 atoms): 25 s on 8 vCPUs (AMD EPYC 9755).", "RPBE single point of a molecule in the DFT code, with a search for lower electronic states (6 atoms): 12 s on 8 vCPUs (AMD EPYC 9755).", "HSE06-D3(BJ) single point of a molecule in the DFT code, with a search for lower electronic states (6 atoms): 38 s on 8 vCPUs (AMD EPYC 9755).", "ωB97M-V single point of a molecule in the DFT code, with a search for lower electronic states (6 atoms): 99 s on 8 vCPUs (Intel Xeon).", "HSE06-D3(BJ) single point, with a search for lower electronic states (72 atoms): 15 s on one H200.", "rev-vdW-DF2 single points on 3 structures in the DFT code, with a search for lower electronic states (78 atoms): 160 s on 16 vCPUs (Intel Xeon).", "RPBE single points on 3 structures in the DFT code, with a search for lower electronic states (78 atoms): 69 s on 16 vCPUs (AMD EPYC).", "HSE06-D3(BJ) single points on 3 structures in the DFT code, with a search for lower electronic states (78 atoms): 67 s on one H100.", "ωB97M-V single points on 3 structures in the DFT code, with a search for lower electronic states (78 atoms): 104 s on one H100.", "r²SCAN+rVV10 force constants by finite differences in the DFT code, 4 runs (72 to 78 atoms): 285 to 863 s each on 16 vCPUs (AMD EPYC, Intel Xeon).", "r²SCAN+rVV10 force constants by finite differences in the DFT code (6 atoms): 235 s on 8 vCPUs (Intel Xeon)."]}